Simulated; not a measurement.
{"formula": "BaMn(SO4)2", "space_group": "R-3", "property": "lattice thermal conductivity", "of": {"temperature_K": 300}, "method": {"name": "the phonons' Boltzmann equation with three-phonon, four-phonon and isotope scattering but none by spins, and wave-like tunnelling between branches, on forces from r²SCAN+U", "program": "The DFT code, phono3py 4.13 and FourPhonon 1.3, with our own scripts for the force constants", "known_error": "In our test of r²SCAN near 300 K on 44 crystals that are bonded in three dimensions, it lay typically 13% above single crystals' measured values and 50% above polycrystals', and one in ten was off by a factor of 2. None of those was a metal or a magnet, or held hydrogen."}, "notes": ["The crystal is taken as perfectly ordered, and any mixing of its elements on one kind of site, as in a solid solution, would usually lower the conductivity, and greatly if their masses differ widely.", "The conductivity is a mean over directions, for the perfect lattice as it is at 0 K, whether or not that survives to this temperature.", "The force constants were fitted to the forces in 118 randomly displaced supercells, with Born charges found by perturbation theory with PBEsol+U, on the crystal as relaxed in that, with a U of 3.9 eV on Mn.", "The forces are those of the ferromagnetic state that was calculated, at 0 K. Heat that the spins carry is left out, and so is their scattering of phonons. That scattering would lower the lattice's part, above all where the spins are disordered. In our test at 300 K, MnF₂, MnO and MnTe, and NiO and Fe₂O₃ with a U, came out at 0.7 to 1.4 times their measured conductivities, but Cr₂O₃ at 3.4 times.", "The strongest bonds set the cubic forces' share, which says little of a loosely held atom.", "The carriers' medians are weighted by the heat that each mode carries, and that of the free path needn't be the product of the other two. These medians follow whichever modes still carry the heat, so more scattering can raise them.", "Branches are counted from the lowest at each wavevector.", "The phonons' mesh has 729 wavevectors, and a listed mode's share of the heat is that of all its equivalent wavevectors together. The modes nearest Γ also stand for the longer waves that the mesh misses, so their shares, and those of the lowest frequencies, depend on the mesh.", "Tunnelling between branches is in the conductivity, and is left out of the shares of the heat and of the medians.", "An element's sites are numbered in the order in which the structure lists them.", "The heat capacity and the diffusivity too are the vibrations' alone.", "Wavevectors q are in the reciprocal axes of the conventional cell.", "The remaining notes are on the crystal's structure and ground state.", "In our tests on oxides of divalent Mn or Ni, the gap in r²SCAN with a U was mostly too narrow, by up to 1.8 eV.", "r²SCAN+U can choose the wrong magnetic order, or give one to a crystal that really has none."], "caution": "The crystal's structure or ground state is in some doubt; see the notes after the results.", "values": {"conductivity_W_per_m_K": 2.1, "conductivity_by_axis_W_per_m_K": {"a": 2.2, "b": 2.2, "c": 1.7}, "isotopically_pure_conductivity_W_per_m_K": 2.1, "conductivity_in_100_nm_grains_W_per_m_K": 1.7, "conductivity_by_axis_within_one_100_nm_grain_W_per_m_K": {"a": 1.9, "b": 1.9, "c": 1.4}, "frequency_below_which_heat_is_carried_in_100_nm_grains_cm-1": {"50%": 62, "90%": 164}, "percent_of_heat_by_the_lowest_three_branches_in_100_nm_grains": 67, "lattice_thermal_diffusivity_mm2_per_s": 0.98, "isochoric_heat_capacity_MJ_per_m3_K": 2.11, "heat_carriers": {"median_free_path_nm": 12, "median_speed_km_per_s": 2.4, "median_lifetime_ps": 4.5, "percent_of_heat_capacity_that_carries_half_the_heat": 1.1}, "frequency_below_which_heat_is_carried_cm-1": {"50%": 53, "90%": 149}, "percent_of_heat_by_frequency_cm-1": {"0 to 40": 30, "40 to 60": 27, "60 to 80": 13, "80 to 100": 8, "100 to 120": 7, "120 to 140": 4, "140 to 160": 3, "160 to 180": 2, "180 to 200": 1, "over 200": 5}, "percent_of_heat_by_branch": {"1": 25, "2": 23, "3": 25, "4": 5, "5": 4, "6": 4, "7 to 36": 14}, "modes_that_carry_the_most_heat": [{"branch": 3, "at": "q = (1/9, 0, 0)", "equivalent_wavevectors": 6, "frequency_cm-1": 45, "speed_km_per_s": 5.1, "lifetime_ps": 8.0, "percent_of_heat": 5.1}, {"branch": 1, "at": "q = (1/9, 0, 0)", "equivalent_wavevectors": 6, "frequency_cm-1": 25, "speed_km_per_s": 3.4, "lifetime_ps": 16, "percent_of_heat": 4.4}, {"branch": 2, "at": "q = (1/9, 0, 0)", "equivalent_wavevectors": 6, "frequency_cm-1": 26, "speed_km_per_s": 3.4, "lifetime_ps": 13, "percent_of_heat": 3.9}, {"branch": 3, "at": "q = (0, 1/9, 1/3)", "equivalent_wavevectors": 6, "frequency_cm-1": 48, "speed_km_per_s": 4.5, "lifetime_ps": 8.9, "percent_of_heat": 3.7}, {"branch": 2, "at": "q = (1/9, 0, 1/3)", "equivalent_wavevectors": 6, "frequency_cm-1": 26, "speed_km_per_s": 2.5, "lifetime_ps": 27, "percent_of_heat": 3.4}, {"branch": 3, "at": "q = (0, 0, 1/3)", "equivalent_wavevectors": 2, "frequency_cm-1": 22, "speed_km_per_s": 4.3, "lifetime_ps": 40, "percent_of_heat": 3.2}, {"branch": 1, "at": "q = (1/9, 0, 1/3)", "equivalent_wavevectors": 6, "frequency_cm-1": 23, "speed_km_per_s": 2.3, "lifetime_ps": 27, "percent_of_heat": 2.9}, {"branch": 3, "at": "q = (1/9, 0, 1/3)", "equivalent_wavevectors": 6, "frequency_cm-1": 55, "speed_km_per_s": 5.0, "lifetime_ps": 4.6, "percent_of_heat": 2.3}], "heat_capacity_weighted_anharmonic_linewidth_percent_of_frequency": 3.1, "cubic_forces_at_classical_thermal_displacements_percent_of_harmonic": 13, "four_phonon_percent_of_heat_carrying_phonons_scattering": 13, "tunnelling_percent_of_conductivity": 13}, "structure": {"cell": {"a": 4.956, "c": 22.233}, "sites": [["Ba", "3a", 0, 0, 0], ["Mn", "3b", 0, 0, 0.5], ["S", "6c", 0, 0, 0.246], ["O", "6c", 0, 0, 0.3129], ["O", "18f", 0.0087, 0.2884, 0.2255]], "relaxed_in": "r²SCAN+U (U = 1.7 eV on Mn)", "starting_structure": "a calculated one from the Alexandria database"}, "ground_state": {"method": "r²SCAN+U", "program": "dft", "energy_above_hull_meV_per_atom": 9, "magnetic_order": "ferromagnetic", "kind_of_order_is_decided_in_this_method": false}, "notes_on_the_results": {"notes": ["The conductivity would be 16% higher without four-phonon scattering, and 1% higher in the relaxation-time approximation.", "Our own correction for the longest sound waves, which phono3py's mesh samples poorly, gives 12% of the conductivity.", "The grains' walls are taken to scatter every phonon. The conductivity in grains includes 0.27 W/(m K) of tunnelling, which was calculated again with the walls' scattering added to the modes' widths. The values by axis within one grain include tunnelling.", "Tunnelling isn't calculated again for the mean values without four-phonon scattering and with one isotope of each element, but is held at 0.27 W/(m K).", "By the fitted force constants, the lowest optical mode at Γ is 92 cm⁻¹, moving the atoms mostly perpendicular to c, with 42% of its kinetic energy on Ba, 41% on O (38% on O2) and 12% on Mn; and the lowest mode of the waves that double the cell, at q = (0, 0, 3/2), is 58 cm⁻¹, moving the atoms mostly perpendicular to c, with 76% of its kinetic energy on Ba and 17% on O. A mode can be low because its atoms are heavy, so these shares needn't show which atom is held most loosely.", "A separate calculation of its harmonic spectrum, by frozen waves, found no imaginary mode at its own wavevectors.", "The remaining notes are on the crystal's structure and ground state.", "The magnetic order is undecided, since the lowest states are too close to rank with confidence.", "The gap depends on the order: in r²SCAN+U and on the same k-points, another state, with opposed spins and no net moment, has a gap that is 0.26 eV wider."]}, "run_times": {"this_property": ["Drawing of randomly displaced supercells: 2 s on 4 vCPUs (AMD EPYC).", "r²SCAN+U single point, 118 runs (spin-polarised): from 8 s (36 atoms, 2×2×2 k-mesh) to 22 s (60 atoms, 12 k-points) on 16 vCPUs (AMD EPYC), summing to 25 min.", "r²SCAN+U single point, 4 runs (36 atoms, 6 k-points, spin-polarised): 19 to 21 s each on 4 vCPUs (AMD EPYC), summing to 80 s.", "PBEsol+U single point, 2 runs (12 atoms, spin-polarised): 8 s (64 k-points) and 19 s (256 k-points) on 4 vCPUs (AMD EPYC).", "PBEsol+U relaxation (12 atoms, 64 k-points, spin-polarised, 6 steps): 17 s on 4 vCPUs (AMD EPYC).", "PBEsol+U single point with band energies (12 atoms, 256 k-points, bands at 68 k-points, spin-polarised): 12 s on 16 vCPUs (AMD EPYC).", "PBEsol+U single point with band energies (12 atoms, 256 k-points, bands at 22 k-points, spin-polarised): 23 s on 4 vCPUs (AMD EPYC).", "PBEsol+U DFPT permittivity and Born charges with their ground state (12 atoms, 64 k-points, further k-points of its own for the field's response, spin-polarised): 15 s on 16 vCPUs (AMD EPYC).", "phono3py and FourPhonon, phonon Boltzmann transport with three-phonon scattering and randomly sampled four-phonon processes, after a fit of force constants to given forces (12 atoms, 729 three-phonon q-points): 3.3 min on 16 vCPUs (AMD EPYC).", "Together these used 7.7 vCPU-hours."]}}